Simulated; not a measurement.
{"formula": "NbCoAuZn", "space_group": "P4mm", "property": "electric field gradients and quadrupole couplings", "method": {"name": "r²SCAN", "program": "dft", "known_error": "These runs use the DFT code's usual PAW data, as the ground state did."}, "notes": ["The gradients are for atoms at rest. Vzz is the tensor's principal value of largest size. A coupling is the size of eQVzz/h, for the isotope's tabulated quadrupole moment Q (Stone, IAEA, INDC(NDS)-0833, 2021).", "Spin–orbit coupling is left out, which can move the gradients at and beside Au. In our tests it moved some heavy elements' by next to nothing, and Bi's in Bi₂Se₃ by over half.", "The gradients are those of the magnetic state, whose order, uneven filling of the orbitals or slight distortion can give a site a gradient or an asymmetry that the structure's symmetry forbids. Where it makes a site's atoms differ, the largest is given. An NQR line leaves out the hyperfine field of that order, which would split it.", "The remaining notes are on the crystal's structure and ground state.", "r²SCAN puts the magnetic metals Cr, Fe and Co too low in energy beside many of their compounds, so one that has been made can seem unstable, most of all where that element is among its competing phases.", "r²SCAN can give a metal moments that are too large, or that the real one lacks, and can choose the wrong order."], "caution": "Some of these results are doubtful; see the notes after them.", "values": {"sites": {"Nb": {"Vzz_1e21_V_per_m2": 0.97, "asymmetry": 0.0, "isotope": "93Nb", "quadrupole_coupling_size_MHz": 7.53, "highest_NQR_line_MHz": 1.26}, "Co": {"Vzz_1e21_V_per_m2": 0.59, "asymmetry": 0.0, "isotope": "59Co", "quadrupole_coupling_size_MHz": 5.95, "highest_NQR_line_MHz": 1.27}, "Au": {"Vzz_1e21_V_per_m2": -11.3, "asymmetry": 0.0, "Vzz_axis": "along c", "isotope": "197Au", "quadrupole_coupling_size_MHz": 150, "highest_NQR_line_MHz": 74.8}, "Zn": {"Vzz_1e21_V_per_m2": -0.49, "asymmetry": 0.0, "isotope": "67Zn", "quadrupole_coupling_size_MHz": 1.44, "highest_NQR_line_MHz": 0.433}}}, "structure": {"cell": {"a": 2.886, "c": 7.124}, "sites": [["Nb", "1a", 0, 0, 0], ["Co", "1b", 0.5, 0.5, 0.2345], ["Au", "1b", 0.5, 0.5, 0.6984], ["Zn", "1a", 0, 0, 0.4369]], "relaxed_in": "r²SCAN", "starting_structure": "a calculated one from the Alexandria database"}, "ground_state": {"method": "r²SCAN", "program": "dft", "energy_above_hull_meV_per_atom": 38, "magnetic_order": "antiferromagnetic"}, "notes_on_the_results": {"notes": ["By Löwdin's projections in the DFT code, Au's d orbitals hold 9.67 electrons, and dxy + dx²−y² − (dxz + dyz)/2 − dz² is +0.02, with z along the axis of Vzz. These counts move charge from anions to cations, so they compare only between sites with like neighbours, and to about 0.03 electron. A positive imbalance makes Vzz more positive, but uneven p orbitals, which aren't counted, often outweigh it.", "The gradient at Au is less sure than the known error says. Those of linear gold(I) were 11 to 38% too small, and those of square-planar gold(III) up to 1.9 mm/s off, most of all where the measured one is near zero.", "At Nb, Co and Zn, a coarser mesh of k-points may change the gradient by up to a quarter, or by 0.04 × 10²¹ V/m² where it is small."]}, "run_times": {"this_property": ["r²SCAN single point with electric field gradients (8 atoms, 3,200 k-points, spin-polarised): 2.8 min on 16 vCPUs (Intel Xeon).", "r²SCAN single point with electric field gradients on a coarser k-mesh as a check (8 atoms, 1,728 k-points, spin-polarised): 6.2 min on 4 vCPUs (Intel Xeon).", "r²SCAN single point (8 atoms, 2,048 k-points, spin-polarised): 43 s on 16 vCPUs (AMD EPYC).", "Together these used 81 vCPU-minutes."]}}